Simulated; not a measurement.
{"formula": "C10H12CdN10O4S2", "space_group": "P2_1/c", "property": "band gap under pressure", "method": {"name": "r²SCAN+rVV10, from cells of slightly less and more volume with the shape and atoms relaxed, at 0 K", "program": "dft", "known_error": "In our tests of r²SCAN on nine mostly stiff crystals without moments, the gap's dE/d ln V was on average 1.0 eV from the measured one and its dE/dP 7 meV per GPa, though a soft crystal's error per GPa can be many times that."}, "notes": ["Its molecules, chains or layers are only weakly bound to one another, so the modulus, and any slope per GPa, is rough.", "The remaining notes are on the crystal's structure and ground state.", "The gap in r²SCAN+rVV10 is typically 20 to 30% too narrow, by our tests."], "caution": "Some of these results are doubtful; see the notes after them.", "structure": {"cell": {"a": 12.273, "b": 6.897, "c": 10.668, "beta": 105.83}, "sites": [["Cd", "2a", 0, 0, 0], ["C", "4e", 0.0732, 0.1469, 0.3149], ["C", "4e", 0.1962, 0.7184, 0.1978], ["C", "4e", 0.3449, 0.2097, 0.765], ["C", "4e", 0.3599, 0.5018, 0.3058], ["C", "4e", 0.41, 0.338, 0.8727], ["O", "4e", 0.4187, 0.5176, 0.8368], ["O", "4e", 0.451, 0.223, 0.4839], ["N", "4e", 0.026, 0.1052, 0.2071], ["N", "4e", 0.1662, 0.6868, 0.5863], ["N", "4e", 0.2472, 0.7222, 0.5251], ["N", "4e", 0.2931, 0.6269, 0.2039], ["N", "4e", 0.3239, 0.6658, 0.0951], ["H", "4e", 0.1523, 0.714, 0.2725], ["H", "4e", 0.2557, 0.2523, 0.7432], ["H", "4e", 0.3318, 0.5287, 0.3925], ["H", "4e", 0.3715, 0.2377, 0.6769], ["H", "4e", 0.4483, 0.5454, 0.3254], ["H", "4e", 0.4682, 0.5949, 0.9126], ["S", "4e", 0.1389, 0.2058, 0.4641]], "relaxed_in": "r²SCAN+rVV10", "starting_structure": "a measured one from the Crystallography Open Database"}, "values": {"gap_slope_with_pressure_meV_per_GPa": null, "gap_slope_with_log_volume_eV": null, "least_direct_gap_slope_with_log_volume_eV": null, "hydrostatic_bulk_modulus_GPa": 17.2}, "ground_state": {"method": "r²SCAN+rVV10", "program": "dft", "energy_above_hull_meV_per_atom": 262, "band_gap_eV": 4.02, "magnetic_order": "none"}, "notes_on_the_results": {"notes": ["With 2% less and more volume (steps of 0.02 in ln V), and the shape and atoms relaxed, the pressure changes by +0.36 and −0.33 GPa, which is a bulk modulus of 17.2 GPa. Each 1% of volume changes a by 0.57%, b by 0.17% and c by 0.33%, and the angles too.", "The r²SCAN+rVV10 gap changes by −26 meV when squeezed and by +11 meV when stretched. Those make no single slope. The squeezed side alone gives a dE/d ln V of 1.30 eV and the stretched side 0.57, and neither counts as a result.", "The least direct gap changes by −23 meV when squeezed and by +14 meV when stretched. Those make no single slope. The squeezed side alone gives a dE/d ln V of 1.15 eV and the stretched side 0.70, and neither counts as a result."]}, "run_times": {"this_property": ["r²SCAN+rVV10 relaxation in a fixed cell, 9 runs (78 atoms, 50 k-points): from 57 s (1 step) to 3.7 min (11 steps) on 16 vCPUs (Intel Xeon), summing to 21 min.", "r²SCAN+rVV10 single point with band energies, 3 runs (78 atoms, 12 k-points): from 25 s (bands at 29 k-points) to 60 s (bands at 28 k-points) on 16 vCPUs (Intel Xeon), summing to 2.1 min.", "Together these used 6.2 vCPU-hours."]}}